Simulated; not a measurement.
{"formula": "BaMoO4", "space_group": "I4_1/a", "property": "relaxed structure and ground state", "method": {"name": "optB86b-vdW", "program": "VASP 6.6.1", "in_general": "The crystal is relaxed with density functional theory in VASP, a plane-wave PAW code, using optB86b-vdW, a nonlocal van der Waals functional, with spin. DFT starts from a learned potential's guess (PET-MAD or PET-OMat) where that lies near the starting structure, and from the starting structure too where the guess goes far. A few collinear magnetic orders are tried wherever a moment survives, and the relaxation keeps the starting symmetry unless such an order lowers it. All this is at 0 K, for perfectly ordered crystals, without zero-point energy, spin–orbit coupling or a Hubbard U. VASP gives the energies, forces and stresses, and our own optimiser moves the atoms and the cell, with the stress corrected for the finite cutoff."}, "values": {"volume_Å3_per_atom": 16.63, "density_g_per_cm3": 4.95, "formation_energy_eV_per_atom": -2.721, "band_gap_eV": 4.0, "least_direct_gap_eV": 4.0, "magnetic_order": "none"}, "structure": {"origin_choice": 2, "cell": {"a": 5.597, "c": 12.741}, "sites": [["Ba", "4a", 0, 0.25, 0.125], ["Mo", "4b", 0, 0.25, 0.625], ["O", "16f", 0.1227, 0.0159, 0.703]], "relaxed_in": "optB86b-vdW", "starting_structure": "a measured one from the Crystallography Open Database", "before_relaxation": {"space_group": "I4_1/a", "origin_choice": 2, "cell": {"a": 5.585, "c": 12.829}, "sites": [["Ba", "4a", 0, 0.25, 0.125], ["Mo", "4b", 0, 0.25, 0.625], ["O", "16f", 0.1146, 0.0217, 0.7]]}}, "measured": ["Measured at 298 K: a = 5.585 Å and c = 12.829 Å (Nogueira et al., Journal of Applied Crystallography, 2013; COD 2300459). The relaxed volume is 0.3% smaller. In the measured cell, the relaxed fractional coordinates put every atom within 0.07 Å of its measured place."], "notes_on_the_results": {"notes": ["Relaxed BaMoO₄: space group I4_1/a, 12 atoms in the primitive cell, 16.63 Å³ per atom, 4.95 g/cm³", "Neighbours: Ba has 8 O (4 at 2.74 and 4 at 2.77 Å) [BaO₈ triangular dodecahedron]. Mo has 4 O at 1.78 Å [MoO₄ tetrahedron]. O has 1 Mo at 1.78 Å and 2 Ba at 2.74 and 2.77 Å. The shortest Ba–Mo distance is 3.96 Å.", "Formation energy: −2.721 eV per atom, from bcc Ba (space group Im-3m), bcc Mo (space group Im-3m) and O₂ molecules.", "Magnetism: no moments survive from a start with parallel spins.", "Band gap (optB86b-vdW): 4.00 eV, direct, at Γ."]}, "run_times": {"this_calculation": ["VASP, optB86b-vdW single point, 2 runs (12 atoms): 62 s (32 k-points, spin-polarised, light settings) and 88 s (128 k-points) on 16 vCPUs (AMD EPYC).", "The learned potential PET-OMat, finite-difference Hessian to precondition DFT's relaxation (12 atoms): 8 s on 4 vCPUs (AMD EPYC).", "VASP, optB86b-vdW relaxation (12 atoms, 32 k-points, 3 steps): 2.0 min on 16 vCPUs (AMD EPYC).", "VASP, optB86b-vdW single point with band energies (12 atoms, 4×4×4 k-mesh, bands at 47 k-points): 2.1 min on 16 vCPUs (AMD EPYC).", "Together these used 1.8 vCPU-hours."]}}